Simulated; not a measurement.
{"formula": "AgZnFeF6", "space_group": "P-31c", "property": "infrared spectrum", "method": {"name": "r²SCAN+U (U = 2.5 eV on Fe), from the harmonic vibrations at Γ and the Born charges, with those charges from Berry phases, and with the electronic permittivity in HSE06", "program": "dft", "known_error": "In our tests of r²SCAN on 200 measured infrared and Raman lines of 41 crystals, half of the frequencies were within 1.6% and nine in ten within 7%, soft ones worst, but no intensity was compared with a measurement; none of those tests was on a magnet."}, "notes": ["In our tests HSE06's electronic permittivity was 5% below the measured one in MnO, and 7 to 25% below PBEsol+U's in four oxides.", "By symmetry, the optical modes are 3A1g + 8Eg, seen in Raman spectra alone; 5A2u + 9Eu, seen in infrared spectra alone; and 4A1u + 5A2g, seen in neither.", "Only a few kinds of bond are examined in naming a mode's motion, so it may also stretch others.", "The magnetic order has less symmetry than the atoms, and the modes are averaged over its domains, so any splitting that it causes is left out.", "The lines are at their harmonic, transverse frequencies. Stability away from Γ wasn't calculated. Intensities are areas, averaged over directions and for a mole of the formula as it's written. A relative one has the largest as 100, and is null where symmetry forbids the line. Brackets give the direction of the field that is absorbed. Only the main shares of the kinetic energy are given.", "The remaining notes are on the crystal's structure and ground state.", "In our tests on five chlorides and bromides, the gap in r²SCAN with a U was up to 1.5 eV too narrow. We have tested no fluoride, whose gap may be several eV too narrow.", "r²SCAN+U can choose the wrong magnetic order, or give one to a crystal that really has none."], "values": {"infrared_active_lines": 14, "strongest_line_cm-1": 357, "its_intensity_km_per_mol": 634, "total_intensity_km_per_mol": 2256, "highest_polar_longitudinal_frequency_cm-1": 544, "lines": [{"frequency_cm-1": 49, "symmetry": "Eg", "relative_intensity": null, "raman_active": true, "kinetic_energy": "F 49%, Zn 28%, Fe 23%"}, {"frequency_cm-1": 72, "symmetry": "A2g", "relative_intensity": null, "raman_active": false, "kinetic_energy": "F 53%, Zn 29%, Fe 17%"}, {"frequency_cm-1": 74, "symmetry": "Eu (⊥ c)", "relative_intensity": 0, "raman_active": false, "kinetic_energy": "Ag 93%"}, {"frequency_cm-1": 76, "symmetry": "A2u (∥ c)", "relative_intensity": 6, "raman_active": false, "kinetic_energy": "Ag 50%, F 45%"}, {"frequency_cm-1": 97, "symmetry": "Eu (⊥ c)", "relative_intensity": 8, "raman_active": false, "kinetic_energy": "Ag 68%, F 18%"}, {"frequency_cm-1": 100, "symmetry": "A1u", "relative_intensity": null, "raman_active": false, "kinetic_energy": "Ag 97%"}, {"frequency_cm-1": 103, "symmetry": "A2g", "relative_intensity": null, "raman_active": false, "kinetic_energy": "Zn 52%, Fe 32%, F 17%"}, {"frequency_cm-1": 110, "symmetry": "Eu (⊥ c)", "relative_intensity": 0, "raman_active": false, "kinetic_energy": "F 92%"}, {"frequency_cm-1": 112, "symmetry": "A2u (∥ c)", "relative_intensity": 0, "raman_active": false, "kinetic_energy": "Zn 62%, Fe 24%"}, {"frequency_cm-1": 121, "symmetry": "Eg", "relative_intensity": null, "raman_active": true, "kinetic_energy": "F 97%"}, {"frequency_cm-1": 180, "symmetry": "A1u", "relative_intensity": null, "raman_active": false, "kinetic_energy": "F 98%"}, {"frequency_cm-1": 185, "symmetry": "Eu (⊥ c)", "relative_intensity": 33, "raman_active": false, "kinetic_energy": "F 79%, Zn 18%"}, {"frequency_cm-1": 188, "symmetry": "A2u (∥ c)", "relative_intensity": 0, "raman_active": false, "kinetic_energy": "F 66%, Fe 18%"}, {"frequency_cm-1": 191, "symmetry": "A1g", "relative_intensity": null, "raman_active": true, "kinetic_energy": "F 100%"}, {"frequency_cm-1": 192, "symmetry": "A2g", "relative_intensity": null, "raman_active": false, "kinetic_energy": "F 81%, Fe 17%"}, {"frequency_cm-1": 194, "symmetry": "Eg", "relative_intensity": null, "raman_active": true, "kinetic_energy": "F 80%, Zn 18%"}, {"frequency_cm-1": 241, "symmetry": "Eg", "relative_intensity": null, "raman_active": true, "kinetic_energy": "F 63%, Zn 28%", "motion": "stretches Zn–F"}, {"frequency_cm-1": 248, "symmetry": "Eu (⊥ c)", "relative_intensity": 7, "raman_active": false, "kinetic_energy": "F 40%, Zn 38%, Fe 20%"}, {"frequency_cm-1": 260, "symmetry": "Eg", "relative_intensity": null, "raman_active": true, "kinetic_energy": "F 61%, Fe 27%"}, {"frequency_cm-1": 263, "symmetry": "Eu (⊥ c)", "relative_intensity": 2, "raman_active": false, "kinetic_energy": "F 83%"}, {"frequency_cm-1": 333, "symmetry": "A2u (∥ c)", "relative_intensity": 20, "raman_active": false, "kinetic_energy": "F 80%, Zn 16%", "motion": "stretches Zn–F"}, {"frequency_cm-1": 348, "symmetry": "A2g", "relative_intensity": null, "raman_active": false, "kinetic_energy": "F 87%", "motion": "stretches Zn–F"}, {"frequency_cm-1": 348, "symmetry": "Eg", "relative_intensity": null, "raman_active": true, "kinetic_energy": "F 99%", "motion": "stretches Fe–F"}, {"frequency_cm-1": 356, "symmetry": "Eg", "relative_intensity": null, "raman_active": true, "kinetic_energy": "F 78%", "motion": "stretches Zn–F"}, {"frequency_cm-1": 357, "symmetry": "Eu (⊥ c)", "relative_intensity": 100, "raman_active": false, "kinetic_energy": "F 82%", "motion": "stretches Zn–F"}, {"frequency_cm-1": 359, "symmetry": "Eu (⊥ c)", "relative_intensity": 50, "raman_active": false, "kinetic_energy": "F 93%", "motion": "stretches Fe–F"}, {"frequency_cm-1": 421, "symmetry": "A1g", "relative_intensity": null, "raman_active": true, "kinetic_energy": "F 100%", "motion": "stretches Zn–F"}, {"frequency_cm-1": 421, "symmetry": "A1u", "relative_intensity": null, "raman_active": false, "kinetic_energy": "F 99%", "motion": "stretches Zn–F"}, {"frequency_cm-1": 445, "symmetry": "A2u (∥ c)", "relative_intensity": 63, "raman_active": false, "kinetic_energy": "F 65%, Fe 33%", "motion": "stretches Fe–F"}, {"frequency_cm-1": 459, "symmetry": "Eg", "relative_intensity": null, "raman_active": true, "kinetic_energy": "F 71%, Fe 27%", "motion": "stretches Fe–F"}, {"frequency_cm-1": 466, "symmetry": "Eu (⊥ c)", "relative_intensity": 65, "raman_active": false, "kinetic_energy": "F 74%, Fe 24%", "motion": "stretches Fe–F"}, {"frequency_cm-1": 497, "symmetry": "A1g", "relative_intensity": null, "raman_active": true, "kinetic_energy": "F 100%", "motion": "stretches Fe–F"}, {"frequency_cm-1": 497, "symmetry": "A1u", "relative_intensity": null, "raman_active": false, "kinetic_energy": "F 100%", "motion": "stretches Fe–F"}, {"frequency_cm-1": 521, "symmetry": "A2g", "relative_intensity": null, "raman_active": false, "kinetic_energy": "F 62%, Fe 34%", "motion": "stretches Fe–F"}]}, "structure": {"cell": {"a": 5.319, "c": 10.102}, "sites": [["Ag", "2b", 0, 0, 0], ["Zn", "2c", "1/3", "2/3", 0.25], ["Fe", "2d", "2/3", "1/3", 0.25], ["F", "12i", 0.0119, 0.3786, 0.6441]], "relaxed_in": "r²SCAN+U (U = 2.5 eV on Fe)", "starting_structure": "a calculated one from the Alexandria database"}, "ground_state": {"method": "r²SCAN+U", "program": "dft", "energy_above_hull_meV_per_atom": 31, "magnetic_order": "antiferromagnetic"}, "notes_on_the_results": {"notes": ["The Born charges, as means over directions and each element's atoms, are 1.37 for Ag, 2.22 for Zn, 3.33 for Fe and −1.15 for F. A line's dipole needn't follow from the mean Born charges, since their principal values run from 1.68 to 2.49 for Zn and from −1.65 to −0.63 for F."]}, "run_times": {"this_property": ["r²SCAN+U finite-difference Γ-point phonons with their ground state (36 atoms, 45 k-points, spin-polarised): 14 min on 16 vCPUs (AMD EPYC).", "r²SCAN+U single point with Berry-phase polarisation, 28 runs (36 atoms, 72 k-points, spin-polarised): 23 to 89 s each on 16 vCPUs (AMD EPYC), summing to 30 min.", "HSE06 single point (36 atoms, 8 k-points, spin-polarised): 45 s on 16 vCPUs (AMD EPYC).", "HSE06 DFPT permittivity and Born charges with their ground state (36 atoms, 8 k-points, further k-points of its own for the field's response, spin-polarised): 9.4 min on 32 vCPUs (AMD EPYC).", "Together these used 17 vCPU-hours."]}}